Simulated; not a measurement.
{"formula": "Mg7Pd2In2", "space_group": "Immm", "property": "electric field gradients and quadrupole couplings", "method": {"name": "r²SCAN", "program": "our DFT code", "known_error": "In our tests on 74 crystals, 83 quadrupole couplings of various elements lay typically 10% from the measured ones, and within 25% four times in five, though small ones can be far off."}, "notes": ["The gradients are for atoms at rest. Vzz is the tensor's principal value of largest size. A coupling is the size of eQVzz/h, for the isotope's tabulated quadrupole moment Q (Stone, IAEA, INDC(NDS)-0833, 2021). A site's number counts its element's sites in the structure's order.", "Spin–orbit coupling is left out, which can move the gradients at and beside In. In our tests it moved some heavy elements' by next to nothing, and Bi's in Bi₂Se₃ by over half.", "The gradient at Pd is what is left of large parts that cancel. In our repeats of gradients over 0.3 × 10²¹ V/m² that passed our other checks, our DFT code's and VASP's sizes differed by over a quarter at 3 of 36 sites of Pd and 12 of 55 of Pt."], "caution": "Some of these results are doubtful; see the notes after them.", "structure": {"cell": {"a": 4.572, "b": 9.047, "c": 10.68}, "sites": [["Mg", "2a", 0, 0, 0], ["Mg", "4j", 0.5, 0, 0.1566], ["Mg", "8l", 0, 0.2702, 0.1455], ["Pd", "4h", 0, 0.2643, 0.5], ["In", "4i", 0, 0, 0.3514]], "relaxed_in": "r²SCAN", "starting_structure": "a calculated one from the Alexandria database"}, "values": {"sites": {"Mg1": {"Vzz_1e21_V_per_m2": 1.51, "asymmetry": 0.3, "isotope": "25Mg", "quadrupole_coupling_size_MHz": 7.29, "highest_NQR_line_MHz": 2.15}, "Mg2": {"Vzz_1e21_V_per_m2": 0.97, "asymmetry": 0.18, "isotope": "25Mg", "quadrupole_coupling_size_MHz": 4.66, "highest_NQR_line_MHz": 1.39}, "Mg3": {"Vzz_1e21_V_per_m2": 1.41, "asymmetry": 0.52, "isotope": "25Mg", "quadrupole_coupling_size_MHz": 6.8, "highest_NQR_line_MHz": 1.95}, "Pd": {"Vzz_1e21_V_per_m2": -1.4, "asymmetry": 0.43, "isotope": "105Pd", "quadrupole_coupling_size_MHz": 22.3, "highest_NQR_line_MHz": 6.47}, "In": {"Vzz_1e21_V_per_m2": -4.76, "asymmetry": 0.42, "Vzz_axis": "along b", "isotope": "115In", "quadrupole_coupling_size_MHz": 88.8, "highest_NQR_line_MHz": 14.6}}}, "ground_state": {"method": "r²SCAN", "program": "our DFT code", "energy_above_hull_meV_per_atom": 36, "magnetic_order": "none"}, "notes_on_the_results": {"notes": ["At In, a coarser mesh of k-points changes the gradient by 5%.", "By Löwdin's projections, In's p orbital along the axis of Vzz holds 1.16 electrons, and the two across it 1.06 each on average. These counts move charge from anions to cations, so they compare only between sites with like neighbours, and to about 0.03 electron. In our tests an imbalance of under 0.2 electron followed the gradient poorly.", "At Mg1, Mg2, Mg3 and Pd, a coarser mesh of k-points may change the gradient by up to a quarter, or by 0.04 × 10²¹ V/m² where it is small."]}, "run_times": {"this_property": ["Our DFT code, r²SCAN single point with electric field gradients (11 atoms, 864 k-points): 12 s on 16 vCPUs (AMD EPYC).", "Our DFT code, r²SCAN single point with electric field gradients (11 atoms, 432 k-points): 25 s on 4 vCPUs (AMD EPYC).", "Our DFT code, r²SCAN single point (11 atoms, 432 k-points): 31 s on 4 vCPUs (AMD EPYC).", "Together these used 6.9 vCPU-minutes."]}}